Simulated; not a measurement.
{"formula": "La6RuGa3", "space_group": "P2_1/c", "property": "relaxed structure and formation energy", "method": {"name": "r²SCAN", "program": "dft", "known_error": "On alloys and other crystals with few anions or none in our tests, it missed measured formation enthalpies by 0.05 eV per atom and volumes by 1.5% on average. Its competing phases and elements may have used any of our builds. Put on one zero, their energies agreed within 0.13 meV per atom in nine of ten, but about one magnetic run in fifty ended in another state."}, "notes": ["The hull is built from a list of measured and predicted phases of these elements, in the same method. Most of those were relaxed by a learned potential and then loosely by DFT, which in a few left the potential's cell as it was.", "In our tests the cohesive energies of 22 transition metals missed by 0.4 eV per atom on average, and a compound carries its elements' errors in proportion.", "The states at the Fermi level are averaged over about 0.1 eV.", "A label such as La1 counts that element's sites, in the structure's order.", "The formation energy is relative to double hcp La, hcp Ru and α-Ga.", "Our list of phases has no other structure of this formula, so none was compared."], "values": {"formation_energy_eV_per_atom": -0.433, "energy_above_hull_meV_per_atom": 101, "cohesive_energy_eV_per_atom": 4.27, "band_gap_eV": 0.0, "states_at_fermi_level_per_eV_per_atom": 0.72, "unenhanced_sommerfeld_coefficient_mJ_per_K2_per_mol_of_atoms": 1.7, "density_g_per_cm3": 6.62, "volume_Å3_per_atom": 28.69, "magnetic_order": "none", "dimensions_of_bonding": 3, "is_polar": false, "nearest_neighbours_Å": {"La–Ru": 2.78, "La–Ga": 2.95}, "neighbours": {"La1": "1 Ru at 2.91 Å, 5 Ga at 3.21 to 3.77 Å and 6 La at 3.31 to 3.98 Å", "La2": "1 Ru at 2.78 Å, 4 Ga at 2.95 to 3.14 Å and 6 La at 3.63 to 3.98 Å", "La3": "2 Ru at 3.00 and 3.38 Å, 6 La at 3.18 to 3.90 Å and 4 Ga at 3.25 to 3.71 Å", "Ru": "8 La (6 at 2.78 to 3.00 and 2 at 3.38 Å) [distorted cube]", "Ga1": "8 La at 2.95 to 3.37 Å", "Ga2": "9 La at 3.10 to 3.77 Å"}, "lowest_mixture_of_other_formulas": [{"formula": "La3RuGa", "space_group": "Pnma", "share_of_atoms": 0.5, "formation_energy_eV_per_atom": -0.484, "structure_is_by_analogy": true}, {"formula": "La5Ga3", "space_group": "P4/ncc", "share_of_atoms": 0.4, "formation_energy_eV_per_atom": -0.557, "structure_is_from": "the Materials Project"}, {"formula": "LaGa", "space_group": "Cmcm", "share_of_atoms": 0.1, "formation_energy_eV_per_atom": -0.69, "structure_is_from": "the Materials Project"}], "energy_above_that_mixture_meV_per_atom": 101}, "structure": {"cell": {"a": 5.539, "b": 9.056, "c": 12.635, "beta": 115.11}, "sites": [["La", "4e", 0.0312, 0.185, 0.5505], ["La", "4e", 0.2677, 0.5082, 0.7425], ["La", "4e", 0.395, 0.1521, 0.933], ["Ru", "2a", 0, 0, 0], ["Ga", "2d", 0.5, 0, 0.5], ["Ga", "4e", 0.2224, 0.6509, 0.2445]], "relaxed_in": "r²SCAN", "before_relaxation": {"source": "a calculated one from the Alexandria database", "space_group": "P2_1/c", "cell": {"a": 5.535, "b": 9.076, "c": 12.668, "beta": 114.98}, "sites": [["La", "4e", 0.0346, 0.185, 0.5531], ["La", "4e", 0.2703, 0.5093, 0.7431], ["La", "4e", 0.3967, 0.1529, 0.9308], ["Ru", "2a", 0, 0, 0], ["Ga", "2d", 0.5, 0, 0.5], ["Ga", "4e", 0.2191, 0.6506, 0.2443]]}}, "notes_on_the_results": {"notes": ["DFT reaches this structure both by itself and after a learned potential has taken the relaxation's first steps. No distortion of lower symmetry was looked for, except any that an order of spins or orbitals brings, so the crystal may be unstable against one.", "No lower state came from starting with parallel or opposed spins."]}, "run_times": {"relaxation_and_ground_state": ["The learned potential PET-MAD, first guess at the structure, which DFT may not use (20 atoms): 10 s on 4 vCPUs (AMD EPYC).", "r²SCAN single point, 2 runs (20 atoms, spin-polarised): 89 s (20 k-points) and 2.3 min (16 k-points) on 4 vCPUs (Intel Xeon).", "r²SCAN single point, 11 runs (20 atoms): from 16 s (60 k-points, light settings) to 60 s (60 k-points, spin-polarised, light settings) on 16 vCPUs, summing to 6.6 min.", "r²SCAN relaxation, 2 runs (20 atoms): 19 s (36 k-points, 3 steps) and 1.7 min (72 k-points, 11 steps) on 16 vCPUs (Intel Xeon).", "r²SCAN single point with band energies (20 atoms, 90 k-points, bands at 133 k-points): 99 s on 16 vCPUs (Intel Xeon).", "Together these used 3.0 vCPU-hours."]}}